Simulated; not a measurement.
{"formula": "ZnPt2RhO6", "space_group": "Cmmm", "property": "Bader charges", "method": {"name": "r²SCAN, with Bader's analysis of the density", "program": "our DFT code", "known_error": "In our tests on over 100 crystals, our DFT code's and VASP's mean charges of an element differed by 0.01 e in the median, and by about 0.3 e at most, in perchlorates, where our DFT code's match a calculation with all the electrons."}, "notes": ["Sites are numbered by element in the order of the structure's list, and are given only where an element's atoms differ by 0.05 e or more.", "A Bader charge is not an oxidation state: in a salt it's usually smaller, and in an alloy it also counts how the atoms share the space.", "Our own script averages the atoms' charges, and gives any maximum of the density on a bond between two like atoms of a non-metal or metalloid to those atoms.", "Electrons between the atoms, as in an electride, count as an atom's unless the density has a maximum there.", "The values leave out spin–orbit coupling.", "The remaining notes are on the crystal's structure and ground state.", "Without a U, r²SCAN can turn an insulating oxide or halide with moments into a metal.", "r²SCAN can give a metal moments that are too large, or that the real one lacks, and can choose the wrong order."], "caution": "The crystal's structure or ground state is in some doubt; see the notes after the results.", "values": {"mean_charges_e": {"Zn": 1.36, "Pt": 1.6, "Rh": 1.06, "O": -0.94}, "charges_of_unlike_sites_e": {"O1": -0.98, "O2": -0.91}, "mean_basin_volumes_Å3": {"Zn": 9.6, "Pt": 12.9, "Rh": 15.3, "O": 10.1}}, "structure": {"cell": {"a": 7.1, "b": 10.022, "c": 3.121}, "sites": [["Zn", "2a", 0, 0, 0], ["Pt", "4f", 0.25, 0.25, 0.5], ["Rh", "2b", 0.5, 0, 0], ["O", "4j", 0, 0.1487, 0.5], ["O", "8p", 0.2067, 0.3719, 0]], "relaxed_in": "r²SCAN", "starting_structure": "a calculated one from the Open Quantum Materials Database"}, "ground_state": {"method": "r²SCAN", "program": "our DFT code", "energy_above_hull_meV_per_atom": 69, "magnetic_order": "ferromagnetic", "kind_of_order_is_decided_in_this_method": false}, "notes_on_the_results": {"notes": ["The remaining notes are on the crystal's structure and ground state.", "The magnetic order is undecided, since the lowest states are too close to rank with confidence."]}, "run_times": {"this_property": ["Our DFT code, r²SCAN single point with Bader charges (10 atoms, 768 k-points, spin-polarised): 34 s on 16 vCPUs (AMD EPYC)."]}}